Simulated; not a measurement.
{"formula": "Sr2GaZrS5", "space_group": "Cmc2_1", "property": "band gap", "method": {"name": "HSE06, without phonons or spin–orbit coupling", "program": "dft", "known_error": "In our tests HSE06 left no gap in two magnets that are measured to have one of about 1 eV or more."}, "notes": ["The calculation keeps the crystal's symmetry, so it could miss a gap that needs orbitals or charges to order, or atoms to pair."], "caution": "The crystal's structure or ground state is in some doubt; see the notes after the results.", "structure": {"cell": {"a": 3.882, "b": 17.343, "c": 12.297}, "sites": [["Sr", "4a", 0, 0.1176, 0], ["Sr", "4a", 0, 0.1335, 0.3716], ["Ga", "4a", 0, 0.4444, 0.2512], ["Zr", "4a", 0, 0.2097, 0.6633], ["S", "4a", 0, 0.0491, 0.6476], ["S", "4a", 0, 0.2921, 0.0221], ["S", "4a", 0, 0.3148, 0.3127], ["S", "4a", 0, 0.3522, 0.6812], ["S", "4a", 0, 0.4969, 0.9114]], "relaxed_in": "r²SCAN", "starting_structure": "a calculated one from the Alexandria database"}, "values": {"band_gap_eV": 0.0, "sizes_of_the_largest_moments_within_atomic_spheres_μB": {"Zr": 0.35}}, "ground_state": {"method": "r²SCAN", "program": "dft", "energy_above_hull_meV_per_atom": 73, "band_gap_eV": 0.0, "magnetic_order": "antiferromagnetic"}, "notes_on_the_results": {"notes": ["The bands touch, cross or nearly do, so any gap is under 0.05 eV.", "The band edges aren't followed once the gap has closed, so how far the bands overlap or have crossed is unknown.", "The remaining notes are on the crystal's structure and ground state.", "Only some starts reach its moments, and DFT often gives such a metal moments that the real one lacks, so this one's may not be real."]}, "run_times": {"this_property": ["HSE06 single point with band energies (36 atoms, 12 k-points, bands at 6 k-points, spin-polarised): 88 s on 32 vCPUs (AMD EPYC)."]}}